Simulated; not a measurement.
{"formula": "C5H11F4N2P", "space_group": "P-1", "property": "effective masses", "method": {"name": "r²SCAN+rVV10 without spin–orbit coupling or phonons, as the bare bands' conductivity masses, averaged over each edge's carriers at 300 K", "program": "The DFT code and BoltzTraP2 26.3.1"}, "notes": ["A carrier's mass is the harmonic mean over directions.", "The distance to the next band is the least at one k-point, among the states within 0.1 eV of the edge.", "Values are capped at 50 mₑ. A heavier mass is only rough, and the interpolation's noise can make it far too light.", "Coordinates of k are in the reciprocal axes of the conventional cell.", "The remaining notes are on the crystal's structure and ground state.", "In a crystal of molecules, the gap in r²SCAN+rVV10 was typically 35 to 45% narrower than by G₀W₀ in our tests."], "caution": "Some of these results are doubtful; see the notes after them.", "values": {"electron_mass_mₑ": 2.0, "electron_masses_by_direction_mₑ": {"at 11° from [11−1]": 1.5, "at 8° from [1−10]": 2.1, "at 16° from c": 3.0}, "electron_density_of_states_mass_mₑ": 2.0, "effective_density_of_conduction_states_at_300_K_per_cm3": 7e+19, "conduction_bottom_at": "zone-boundary point k = (0.5, 0, 0)", "distance_to_the_next_conduction_band_eV": 0.28, "hole_mass_mₑ": 5.8, "hole_masses_by_direction_mₑ": {"at 24° from [11−1]": 2.4, "at 8° from [1−11]": 12, "at 14° from [1−1−1]": "over 50"}, "hole_density_of_states_mass_mₑ": 9.1, "effective_density_of_valence_states_at_300_K_per_cm3": 6.9e+20, "valence_top_at": "zone-boundary point k = (0.5, 0, 0)", "distance_to_the_next_valence_band_eV": 0.04}, "structure": {"cell": {"a": 7.147, "b": 7.329, "c": 8.393, "alpha": 75.88, "beta": 77.75, "gamma": 62.92}, "sites": [["C", "2i", 0.0632, 0.4501, 0.2526], ["C", "2i", 0.1027, 0.2019, 0.722], ["C", "2i", 0.2283, 0.659, 0.612], ["C", "2i", 0.2633, 0.6695, 0.1307], ["C", "2i", 0.2537, 0.3025, 0.6441], ["H", "2i", 0.0629, 0.1421, 0.6332], ["H", "2i", 0.1158, 0.8201, 0.607], ["H", "2i", 0.161, 0.0775, 0.8262], ["H", "2i", 0.2264, 0.7573, 0.0074], ["H", "2i", 0.2863, 0.7654, 0.1989], ["H", "2i", 0.3158, 0.6365, 0.4894], ["H", "2i", 0.3111, 0.2864, 0.5148], ["H", "2i", 0.3395, 0.6204, 0.6996], ["H", "2i", 0.4061, 0.5281, 0.1208], ["H", "2i", 0.3898, 0.2433, 0.7123], ["H", "2i", 0.4069, 0.0154, 0.1199], ["P", "2i", 0.262, 0.1984, 0.1774], ["N", "2i", 0.0875, 0.6248, 0.2186], ["N", "2i", 0.123, 0.5224, 0.6589], ["F", "2i", 0.0655, 0.1818, 0.1191], ["F", "2i", 0.2264, 0.0656, 0.3621], ["F", "2i", 0.2929, 0.3375, -0.0039], ["F", "2i", 0.454, 0.2193, 0.2409]], "relaxed_in": "r²SCAN+rVV10", "starting_structure": "a measured one from the Crystallography Open Database"}, "ground_state": {"method": "r²SCAN+rVV10", "program": "dft", "energy_above_hull_meV_per_atom": 162, "magnetic_order": "none"}, "notes_on_the_results": {"notes": ["Holes, whose edge lies at the zone-boundary point k = (0.5, 0, 0): 2.35 mₑ at 24° from [11−1], 12.4 at 8° from [1−11] and 130 at 14° from [1−1−1], with a harmonic mean of 5.84. Their density-of-states mass, with all bands and valleys, is 9.14 mₑ. At the edge's own wavevector, the next band lies 0.12 eV lower. Among the states within 0.1 eV of the edge, that vertical distance falls to about 0.04 eV.", "The remaining notes are on the crystal's structure and ground state.", "Its volume ends 8% smaller than in the measured structure from which it began. The calculation leaves out thermal and zero-point expansion."], "on_the_method": {"known_error": "We have no test on crystals of molecules or on bands as narrow as its holes', whose masses depend strongly on the functional, and whose real carriers often hop as small polarons."}}, "run_times": {"this_property": ["r²SCAN+rVV10 single point with band energies, 5 runs (46 atoms, 36 k-points): from 16 s (bands at 85 k-points) to 26 s (bands at 320 k-points) on 16 vCPUs (AMD EPYC), summing to 1.8 min.", "BoltzTraP2, band interpolation and Boltzmann transport (46 atoms, 4 bands, 425 irreducible k-points): 11 s on 4 vCPUs (AMD EPYC).", "Together these used 29 vCPU-minutes."]}}